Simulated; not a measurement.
{"formula": "CaMgSi2O6", "space_group": "C2/c", "property": "relaxed structure and ground state", "method": {"name": "B3LYP", "program": "dft", "in_general": "The crystal is relaxed with density functional theory in a plane-wave PAW code, using B3LYP, a hybrid functional that was fitted to molecules, with a fifth of exact exchange, with spin. DFT starts from a learned potential's guess (PET-MAD or PET-OMat) where that lies near the starting structure, and from the starting structure too where the guess goes far. A few collinear magnetic orders are tried wherever a moment survives, and the relaxation keeps the starting symmetry unless such an order lowers it. All this is at 0 K, for perfectly ordered crystals, without zero-point energy, spin–orbit coupling, a Hubbard U or long-range dispersion forces. Here r²SCAN relaxes each crystal first and searches its magnetic orders. B3LYP then relaxes it again on a coarser k-mesh, and its energy is corrected to the usual mesh by the change that r²SCAN shows between the two. In HSE06, where we tested it, that leaves an error of about 2 meV per atom in an insulator, and up to 20 in a metal. Where both functionals give a crystal no moments and a gap of over 0.15 eV, and r²SCAN shows that the coarser mesh displaces its structure, that is corrected in the same way."}, "structure": {"cell": {"a": 9.86, "b": 9.003, "c": 5.315, "beta": 106.58}, "sites": [["Ca", "4e", 0, 0.2027, 0.25], ["Mg", "4e", 0, 0.5933, 0.25], ["Si", "8f", 0.2137, 0.0924, 0.7669], ["O", "8f", 0.1163, 0.4124, 0.1422], ["O", "8f", 0.137, 0.2475, 0.6817], ["O", "8f", 0.1516, 0.0138, -0.0034]], "relaxed_in": "B3LYP", "starting_structure": "a measured one from the Crystallography Open Database", "before_relaxation": {"space_group": "C2/c", "cell": {"a": 9.74, "b": 8.917, "c": 5.25, "beta": 105.87}, "sites": [["Ca", "4e", 0, 0.1985, 0.25], ["Mg", "4e", 0, 0.5919, 0.25], ["Si", "8f", 0.2138, 0.0932, 0.7706], ["O", "8f", 0.1155, 0.4131, 0.1419], ["O", "8f", 0.1391, 0.2502, 0.6822], ["O", "8f", 0.1493, 0.0174, 0.0046]]}}, "values": {"volume_Å3_per_atom": 11.31, "density_g_per_cm3": 3.18, "formation_energy_eV_per_atom": -3.187, "band_gap_eV": 7.21, "least_direct_gap_eV": 7.21, "magnetic_order": "none"}, "measured": ["Measured at an unlisted temperature: a = 9.740 Å, b = 8.917 Å, c = 5.250 Å and β = 105.87° (Thompson and Downs, American Mineralogist, 2007; COD 1000007). The relaxed volume is 3.1% larger. In the measured cell, the relaxed fractional coordinates put every atom within 0.07 Å of its measured place."], "notes_on_the_results": {"notes": ["Relaxed CaMgSi₂O₆: space group C2/c, 20 atoms in the primitive cell, 11.31 Å³ per atom, 3.18 g/cm³", "Neighbours: Ca has 8 O at 2.34 to 2.84 Å. Mg has 6 O (4 at 2.07 and 2 at 2.16 Å) [MgO₆ octahedron, angles 82 to 94°]. Si has 4 O at 1.59 to 1.69 Å [SiO₄ tetrahedron, angles 103 to 119°]. O1 has 1 Si at 1.61 Å, 2 Mg at 2.07 and 2.16 Å and 1 Ca at 2.36 Å. O2 has 1 Si at 1.59 Å, 1 Mg at 2.07 Å and 1 Ca at 2.34 Å. O3 has 2 Si at 1.67 and 1.69 Å (138° apart) and 2 Ca at 2.58 and 2.84 Å. The shortest Ca–Si distance is 3.11 Å, Si–Si 3.14 Å, Mg–Mg 3.14 Å, Mg–Si 3.23 Å and Ca–Mg 3.23 Å.", "Formation energy: −3.187 eV per atom, from fcc Ca (space group Fm-3m), hcp Mg (space group P6_3/mmc), Si (space group Fd-3m) and O₂ molecules.", "Magnetism: no moments.", "r²SCAN had relaxed the crystal to 10.99 Å³ per atom.", "Band gap (B3LYP): 7.21 eV, direct, at Γ. On this structure r²SCAN's gap is 5.77 eV, and direct."]}, "run_times": {"this_calculation": ["r²SCAN single point, 2 runs (20 atoms): 3 s (12 k-points) and 43 s (45 k-points, spin-polarised) on 4 vCPUs.", "r²SCAN single point, 2 runs (20 atoms, 168 k-points): 4 to 6 s each on 16 vCPUs.", "r²SCAN relaxation (20 atoms, 45 k-points, 7 steps): 24 s on 16 vCPUs (Intel Xeon).", "B3LYP relaxation (20 atoms, 12 k-points, 7 steps): 74 s on 16 vCPUs (AMD EPYC).", "r²SCAN single point with band energies (20 atoms, 45 k-points, bands at 96 k-points): 6 s on 16 vCPUs (AMD EPYC).", "r²SCAN single point with band energies (20 atoms, 45 k-points, bands at 5 k-points): 5 s on 4 vCPUs (AMD EPYC).", "B3LYP single point (20 atoms, 24 k-points): 25 s on 16 vCPUs (AMD EPYC).", "Together these used 40 vCPU-minutes."]}}